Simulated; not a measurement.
{"step": "CH3CH2CH* → CH3CH2C* + H*", "face": "Mo₃Si(110)", "about": "Part of a network of reactions for the thermal atomic layer deposition of Mo3Si on itself. The slab was cut from the crystal at rev-vdW-DF2's lattice (a = 4.891 Å), and is 6.7 Å thick, with its lowest 44% of atoms held and Si outermost. In rev-vdW-DF2 it had the lowest surface energy of 15 endings of 5 low-index faces that aren't polar, each in its smallest cell, at chemical potentials midway between those of the film's equilibria with its two neighbouring solids. In rev-vdW-DF2's tests of this slab with Cl, CO and an adatom, a finer k-mesh than the energies' moved an energy of adsorption by up to 0.008 eV (0.5%), a wider cell (where the site was the same) by 0.005 eV (0.3%), and more held layers by 0.05 eV (3.1%), where the percentages are of those energies' mean size.", "method": "Plane-wave PAW DFT in our DFT code. rev-vdW-DF2 made the structures and vibrations, from starts that learned potentials proposed, and r²SCAN+rVV10, optB88-vdW and RPBE are single points on those structures. optB88-vdW is close kin to rev-vdW-DF2, so their agreement shows little, and RPBE has no dispersion, so it binds large fragments too weakly. A star marks what is adsorbed. Each fragment is alone in its cell on a clean face, where a film that grows is crowded and rough. Energies are electronic, with no zero-point energy unless they say so. The slab is Mo48Si24, with its lowest 32 atoms held, in a cell of 1.35 nm² by 25 Å, with a dipole correction. Its k-mesh is 2×2 shifted for structures and 3×3 shifted for energies, which are extrapolated from a Gaussian smearing of 0.2 eV. Each energy had a search for lower electronic states. rev-vdW-DF2's also tested for a magnet, and the other methods have spin only where it found one. Wavenumbers are with the slab held still, so by the reduced mass the stretch of a bond to one of its atoms is too low, by up to about half where that atom is much the lighter. Reactants and products are each at their lowest found, and apart, from runs that aren't among those timed here. Atoms count as bonded within 1.22 times the sum of their covalent radii plus 0.1 Å, and hollows of different stacking aren't told apart.", "search": "The learned potential PET-MAD began 18 scans and 40 guesses with the bonds half made, and refined the lowest, which it also tried at 24 other places. Another learned potential climbed from 32 copies of the lowest tops. DFT tried 3 of the lowest paths, and a lower one may exist. Moves between sites and conformers are taken to be faster than the step. One calculator jumped between all these structures, which is the likely cause of any warning on its trajectory's energy.", "known_errors": ["Against 15 barriers of small molecules on Ru, Rh, Ir and NiAl, derived from measurements (three are those of functionals that match molecular beams, one of them RPBE), the mean absolute error was 0.41 eV (46% of the mean size) in rev-vdW-DF2, 0.50 (55%) in r²SCAN+rVV10, 0.35 (39%) in optB88-vdW and 0.16 (18%) in RPBE. On average rev-vdW-DF2 put the 7 from the gas 0.56 eV (77%) too low, the 5 splittings on the surface 0.29 eV (31%) too low and the 3 recombinations 0.28 eV (22%) too high. In rev-vdW-DF2, 29 differences between them of over 0.2 eV (0.87 on average) were 58% off, and 86% had the right sign. So rev-vdW-DF2 missed our pass mark (0.2 eV and 25%, with differences under 50% off and 85% right in sign). RPBE met it. Trends between faces are barely tested. No measured case had a halogen, a precursor or a large ligand, or was on Mo or a silicide.", "A random 162 steps were searched again on PET-MAD alone, about three times as hard and from another seed. In rev-vdW-DF2 its top was over 0.1 eV lower (about 14% of a typical barrier) in 24, and that much higher in 11. Only 10 of the lower ones were converged saddles that lead to the products, and those were at most 0.5 eV lower.", "As a test of the program alone, VASP made r²SCAN+rVV10 single points on the same structures for 1099 steps of smaller fragments without spin. Its barriers differed from our DFT code's by a mean 0.004 eV (0.6% of their mean size), and by at most 0.03."], "outcome": "The top is a saddle that was converged on DFT's forces, with a negative curvature along its mode. DFT relaxations from its two sides gave the structures before and after it. Those could stop at 0.05 eV/Å, so either may be a shelf and no true minimum.", "top_above_the_reactants_eV": {"rev-vdW-DF2": 0.39, "r²SCAN+rVV10": 0.48, "optB88-vdW": 0.44, "RPBE": 0.48, "range": "0.09 eV, 20% of their mean size (0.09 eV without RPBE)"}, "reaction_energy_eV": {"rev-vdW-DF2": 0.22, "r²SCAN+rVV10": 0.26, "optB88-vdW": 0.31, "RPBE": 0.36, "range": "0.14 eV, 49% of their mean size (0.09 eV without RPBE)", "signs": "agree"}, "rates": {"about": "By transition-state theory, at kT/h over the highest in free energy of the top and the two sides, with no tunnelling, diffusion or count of equivalent paths. Where two fragments meet, a constant is per site, and is to be multiplied by both coverages. The adsorbate's atoms vibrate harmonically on a rigid slab, with imaginary modes and those under 50 cm⁻¹ raised to that, which understates the entropy of what is loosely bound.", "°C": [200, 300, 400], "forward": {"rev-vdW-DF2_zero_point_change_to_the_top_eV": -0.13, "rev-vdW-DF2_prefactor_over_the_top_at_300_°C_per_s": "5.9e+12", "log10_rate_constant_per_s": {"rev-vdW-DF2": [9.9, 10.4, 10.8], "r²SCAN+rVV10": [8.9, 9.7, 10.2], "optB88-vdW": [9.4, 10.0, 10.5], "RPBE": [8.9, 9.6, 10.1], "range": [1.0, 0.8, 0.7], "range_without_RPBE": [1.0, 0.7, 0.6]}}, "backward": {"rev-vdW-DF2_zero_point_change_to_the_top_eV": -0.02, "rev-vdW-DF2_prefactor_over_the_top_at_300_°C_per_s": "7.0e+12", "log10_rate_constant_per_s": {"rev-vdW-DF2": [11.1, 11.5, 11.7], "r²SCAN+rVV10": [10.7, 11.1, 11.4], "optB88-vdW": [11.6, 11.9, 12.1], "RPBE": [11.7, 12.0, 12.1], "range": [1.0, 0.9, 0.7], "range_without_RPBE": [0.9, 0.8, 0.7]}}}, "in_rev-vdW-DF2": {"apart": {"CH3CH2CH*": "C to 1 Mo and 1 Si", "CH3CH2C*": "C to 2 Mo and 1 Si", "H*": "H to 3 Mo"}, "along_the_path": {"before": {"eV_against_the_top_on_the_structures_mesh": -0.35, "parting_C1–H2_Å": 1.18, "bonded": "C to 2 Mo and 1 Si; H to 1 Mo"}, "top": {"eV_against_the_top_on_the_structures_mesh": 0.0, "parting_C1–H2_Å": 1.76, "bonded": "C to 2 Mo and 1 Si; H to 1 Mo"}, "after": {"eV_against_the_top_on_the_structures_mesh": -0.22, "parting_C1–H2_Å": 2.77, "bonded": "C to 2 Mo and 1 Si; H to 1 Mo and 1 Si"}}, "at_the_top": {"bonds_to_the_slab_Å": {"C1–Si(s)": [1.87], "C1–Mo(s)": [2.14, 2.34], "H2–Mo(s)": [1.73]}, "own_bonds_Å": {"C1–C3": 1.51, "C3–H4": 1.11, "C3–H5": 1.1, "C3–C6": 1.53, "C6–H7": 1.1, "C6–H8": 1.1, "C6–H9": 1.1}, "bader_charge_e": -1.2, "bader_charges_e": {"C1": -1.11, "H2": -0.19, "C3": 0.08, "H4": 0.0, "H5": 0.01, "C6": 0.03, "H7": 0.0, "H8": -0.0, "H9": -0.01}, "work_function_eV": {"clean": 4.7, "with_it": 4.49}, "d_band_centre_of_the_bonded_atoms_when_clean_eV": -0.28, "largest_move_of_a_slab_atom_Å": 0.16, "wavenumbers_cm-1": "559i 61 85 151 229 243 314 456 537 562 763 912 1036 1041 1086 1236 1279 1355 1408 1440 1443 1845 2900 2933 2934 2996 3011", "structure_Å": "C1 0.00 0.00 1.06; H2 -1.18 1.30 1.26; C3 -0.03 -0.20 2.55; H4 -1.05 -0.49 2.86; H5 0.61 -1.07 2.78; C6 0.44 1.01 3.36; H7 -0.18 1.89 3.14; H8 0.38 0.81 4.44; H9 1.48 1.26 3.12; Mo(s) -0.27 -1.45 -0.49; Mo(s) -1.07 1.42 -0.46; Si(s) 1.42 0.65 0.03"}}, "run_times": ["a search for a fragment's poses with the learned potential PET-MAD (81 atoms): 262 s on 16 vCPUs (AMD EPYC).", "a search for a step's saddles with the learned potential PET-MAD (81 atoms): 518 s on 16 vCPUs (Intel Xeon).", "rev-vdW-DF2 search for a saddle and its ends in our DFT code, with the learned potential PET-MAD choosing the steps (81 atoms): 3,285 s on 16 vCPUs (Intel Xeon).", "rev-vdW-DF2 relaxation of a slab in our DFT code (72 atoms): 31 s on 16 vCPUs (AMD EPYC).", "rev-vdW-DF2 single point on a slab in our DFT code, with a search for lower electronic states, 3 runs (72 to 81 atoms): 15 to 352 s each on 16 vCPUs (AMD EPYC).", "r²SCAN+rVV10 single point on a slab in our DFT code, with a search for lower electronic states, 2 runs (72 to 81 atoms): 108 to 210 s each on 16 vCPUs (AMD EPYC).", "optB88-vdW single point on a slab in our DFT code, with a search for lower electronic states, 2 runs (72 to 81 atoms): 43 to 82 s each on 16 vCPUs (AMD EPYC).", "RPBE single point on a slab in our DFT code, with a search for lower electronic states, 2 runs (72 to 81 atoms): 35 to 71 s each on 16 vCPUs (AMD EPYC).", "searches for saddles and their ends with a learned potential, and not DFT (81 atoms): 8 s on one shared H100.", "rev-vdW-DF2 force constants of an adsorbate by finite differences in our DFT code, 2 runs (81 atoms): 669 to 740 s each on 16 vCPUs (Intel Xeon)."]}